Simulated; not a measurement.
{"formula": "Rb2VCl4", "space_group": "I4/mmm", "property": "altermagnetism and spin splitting", "method": {"name": "r²SCAN+U+rVV10 (U = 1 eV on V)", "program": "dft", "known_error": "Its classing of a given order agreed with a second analysis for all 137 antiferromagnets in our tests, so it is as sure as the calculated order and structure."}, "notes": ["In the calculated order, spins are opposed in all of the V–V pairs at 4.94 Å and in none at 6.99 Å. The real crystal's pattern can be another.", "The remaining notes are on the crystal's structure and ground state.", "In our tests on five chlorides and bromides, the gap in r²SCAN with a U was up to 1.5 eV too narrow.", "r²SCAN+U+rVV10 can choose the wrong magnetic order, or give one to a crystal that really has none."], "values": {"is_altermagnet": false, "largest_spin_moment_within_a_sphere_μB": 2.48}, "structure": {"cell": {"a": 4.943, "c": 16.064}, "sites": [["Rb", "4e", 0, 0, 0.3575], ["V", "2a", 0, 0, 0], ["Cl", "4c", 0, 0.5, 0], ["Cl", "4e", 0, 0, 0.1563]], "relaxed_in": "r²SCAN+U+rVV10 (U = 1 eV on V)", "starting_structure": "a calculated one from the Alexandria database"}, "ground_state": {"method": "r²SCAN+U+rVV10", "program": "dft", "energy_above_hull_meV_per_atom": 9, "magnetic_order": "antiferromagnetic"}, "notes_on_the_results": {"notes": ["It isn't an altermagnet, since a translation takes one spin's atoms to the other's, which makes the two spins' bands the same at every k-point. None of the orders that were searched is one."]}}